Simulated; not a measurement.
{"formula": "VSiP", "space_group": "C2/m", "property": "orbital make-up of the electronic states", "method": {"name": "r²SCAN, with Löwdin's projections of the states", "program": "our DFT code", "known_error": "In our tests on 61 crystals, our DFT code and VASP agreed within 0.05 eV on a centre and 1 point on a share nine times in ten, but another choice of orbitals often changes a share by 10 to 60% of itself, and typically moves a centre by 0.1 eV, or by 0.3 for an early metal's d and 0.7 for a metal's p."}, "notes": ["Our DFT code projects the states on free atoms' orbitals, made orthogonal by Löwdin's method, and our own script averages over energy, so counts and shares are approximate.", "A shell's centre is the mean energy of the middle 80% of its filled states, over all its element's atoms, and its marks are the means around their 10% and 90% points. Its count includes its share of the bonds, so a formally empty shell has one too.", "Energies are from the Fermi level, and states are counted down to −17 eV. A shell may have gaps between its marks, so its centre is a mean and needn't be a level. Weight in a distant band can pull a mark far out, and the centre too.", "Densities of states are of both spins, and are converged to about 5%, except beside narrow peaks and in dips. Those at the Fermi level are averaged over about 0.1 eV, so beside a steep edge they take in its tail.", "The rest of the states lies in shells that aren't named, such as most elements' outer s, or in no orbital, as between the atoms. Most metals' empty p shells aren't projected on, so their neighbours' counts and shares take in part of that weight."], "values": {"filled_shells": {"V 3d": {"electrons_per_atom": 4.3, "centre_eV": -2.51, "lower_mark_eV": -6.8, "upper_mark_eV": -0.6}, "Si 3p": {"electrons_per_atom": 2.8, "centre_eV": -5.28, "lower_mark_eV": -11.4, "upper_mark_eV": -1.9}, "P 3p": {"electrons_per_atom": 3.4, "centre_eV": -5.4, "lower_mark_eV": -10.6, "upper_mark_eV": -2.3}}, "states_at_the_fermi_level_per_eV_per_atom": 0.19, "mean_states_per_eV_per_atom_in_ranges_from_the_fermi_level": {"−1.5 to 0 eV": 0.32, "−0.3 to 0 eV": 0.3, "0 to 0.3 eV": 0.21, "0 to 1.5 eV": 0.47}, "shares_at_the_fermi_level_percent": {"V 3d": 84, "Si 3p": 6, "P 3p": 6, "the rest": 4}, "states_at_the_fermi_level_per_eV_per_atom_of_its_element": {"V 3d": 0.47, "Si 3p": 0.034, "P 3p": 0.031}}, "structure": {"cell": {"a": 8.155, "b": 3.113, "c": 6.279, "beta": 112.71}, "sites": [["V", "4i", 0.0017, 0, 0.2633], ["Si", "4i", 0.3391, 0, 0.9248], ["P", "4i", 0.3359, 0, 0.4075]], "relaxed_in": "r²SCAN", "starting_structure": "a calculated one from the Alexandria database"}, "ground_state": {"method": "r²SCAN", "program": "our DFT code", "energy_above_hull_meV_per_atom": 121, "magnetic_order": "none"}, "notes_on_the_results": {"notes": ["Within 1.5 eV of the Fermi level the density of states, per eV and atom and averaged over about 0.1 eV, is highest (0.87) at the upper end of that range. Within 1.5 eV of the Fermi level it is lowest (0.16) at +0.10 eV."]}, "run_times": {"this_property": ["Our DFT code, r²SCAN single point with density of states (6 atoms, 13×13×13 k-mesh, 24×24×24 k-mesh for the density of states): 76 s on 16 vCPUs (Intel Xeon)."]}}